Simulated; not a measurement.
{"formula": "Na2LiPaSe4", "space_group": "P2/m", "property": "electric field gradients and quadrupole couplings", "method": {"name": "r²SCAN+rVV10", "program": "dft", "known_error": "In our tests on 74 crystals, 83 quadrupole couplings of various elements lay typically 10% from the measured ones, and within 25% four times in five, though small ones can be far off."}, "notes": ["The gradients are for atoms at rest. Vzz is the tensor's principal value of largest size. A coupling is the size of eQVzz/h, for the isotope's tabulated quadrupole moment Q (Stone, IAEA, INDC(NDS)-0833, 2021). A site's number counts its element's sites in the structure's order. The gradients are calculated with harder PAW data than usual, which can change the gradients at elements other than Pa by about a tenth.", "Spin–orbit coupling is left out, which can move the gradients at and beside Pa. In our tests it moved some heavy elements' by next to nothing, and Bi's in Bi₂Se₃ by over half.", "The remaining notes are on the crystal's structure and ground state.", "Few compounds of Pa have been made, so a missing competing phase is likelier than usual.", "The gap in r²SCAN+rVV10 is typically 20 to 30% too narrow, by our tests.", "With spin–orbit coupling a gap in r²SCAN+rVV10 is usually too narrow, so it needn't be nearer the real one than the gap without."], "caution": "Some of these results are doubtful; see the notes after them.", "values": {"sites": {"Na1": {"Vzz_1e21_V_per_m2": -0.42, "asymmetry": 0.19, "isotope": "23Na", "quadrupole_coupling_size_MHz": 1.05, "highest_NQR_line_MHz": 0.527}, "Na2": {"Vzz_1e21_V_per_m2": -0.25, "asymmetry": 0.89, "isotope": "23Na", "quadrupole_coupling_size_MHz": 0.635, "highest_NQR_line_MHz": 0.357}, "Li": {"Vzz_1e21_V_per_m2": 0.014, "asymmetry": 0.76, "isotope": "7Li", "quadrupole_coupling_size_MHz": 0.013, "highest_NQR_line_MHz": 0.007}, "Pa": {"Vzz_1e21_V_per_m2": -22.5, "asymmetry": 0.79, "Vzz_axis": "towards a neighbouring Se"}, "Se1": {"Vzz_1e21_V_per_m2": -2.88, "asymmetry": 0.48}, "Se2": {"Vzz_1e21_V_per_m2": -5.02, "asymmetry": 0.09}}}, "structure": {"cell": {"a": 6.837, "b": 4.17, "c": 7.143, "beta": 108.16}, "sites": [["Na", "1a", 0, 0, 0], ["Na", "1e", 0.5, 0.5, 0], ["Li", "1f", 0, 0.5, 0.5], ["Pa", "1g", 0.5, 0, 0.5], ["Se", "2m", 0.2535, 0, 0.7273], ["Se", "2n", 0.2579, 0.5, 0.2739]], "relaxed_in": "r²SCAN+rVV10", "starting_structure": "a calculated one from the Alexandria database"}, "ground_state": {"method": "r²SCAN+rVV10", "program": "dft", "energy_above_hull_meV_per_atom": 23, "magnetic_order": "none"}, "notes_on_the_results": {"notes": ["Where the asymmetry is near 1, Vzz's sign and axis say little."]}, "run_times": {"this_property": ["r²SCAN+rVV10 single point with electric field gradients (8 atoms, 210 k-points, 800 eV cutoff): 45 s on 4 vCPUs (AMD EPYC)."]}}